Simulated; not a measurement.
{"material": "amorphous Ta₇₅Ba₁₃Ge₁₂ oxide", "nominal_atomic_percent": {"Ba": 4.01, "Ge": 3.7, "O": 69.18, "Ta": 23.11}, "how_its_cells_were_made": "The learned potential PET-MAD-S 1.6 cooled 6 melts of about 101 atoms (starting temperature 4200 to 4500 K) at 93 to 98 K/ps, with its pressure corrected to DFT's, to 45% of their starting temperature, and then to 300 K in a few ps. VASP, in r²SCAN+rVV10 without spin, then relaxed each glass's atoms and volume at 0 K. Springs kept the hot anions from pairing. So fast a quench leaves more disorder than a real glass has, and the composition may really crystallise or unmix.", "cell": "Number 1 of 6. One cell's values scatter about the glass's.", "atoms_in_the_cell": {"Ba": 4, "Ge": 4, "O": 72, "Ta": 24}, "structure": {"method": "A learned potential's quench, last relaxed in r²SCAN+rVV10 by our DFT code.", "cubic_cell_side_angstrom": 11.853, "positions_angstrom": {"Ba": [[1.26, 8.21, 0.62], [6.74, 5.97, 4.67], [3.05, 0.13, 5.95], [9.33, 7.92, 2.53]], "Ge": [[10.58, 5.37, 6.09], [3.08, 5.63, 6.24], [3.63, 11.78, 2.25], [8.65, 2.24, 1.84]], "O": [[4.68, 3.77, 0.68], [3.18, 5.32, 11.38], [11.47, 6.26, 2.14], [2.57, 1.12, 1.48], [1.54, 7.68, 3.45], [10.92, 6.27, 4.65], [8.21, 10.03, 8.28], [10.16, 10.84, 10.76], [7.39, 7.17, 10.63], [8.4, 10.02, 0.88], [3.09, 6.39, 7.84], [11.31, 3.77, 6.22], [5.99, 9.25, 9.89], [10.88, 0.23, 8.03], [3.55, 7.88, 10.99], [10.91, 9.35, 8.48], [4.99, 9.03, 3.86], [6.57, 3.24, 6.27], [9.21, 0.91, 0.92], [2.15, 2.72, 10.83], [10.48, 1.28, 5.52], [8.59, 5.07, 8.88], [4.79, 11.45, 1.0], [9.7, 3.65, 1.85], [1.61, 5.72, 5.41], [1.58, 1.58, 3.8], [4.44, 6.68, 5.77], [7.52, 4.61, 11.44], [11.73, 2.78, 9.09], [2.55, 9.57, 5.15], [6.82, 11.01, 2.76], [9.95, 10.99, 2.96], [5.11, 5.1, 2.73], [4.29, 0.06, 3.81], [1.49, 5.02, 9.4], [7.69, 5.59, 2.35], [4.27, 4.04, 9.21], [0.88, 1.8, 6.44], [8.51, 0.64, 9.28], [7.04, 2.81, 1.5], [3.59, 7.44, 1.99], [0.59, 5.4, 11.79], [1.3, 7.62, 9.67], [7.57, 8.59, 4.38], [4.42, 1.63, 7.52], [0.27, 3.02, 0.74], [6.75, 2.8, 8.78], [5.53, 6.23, 0.41], [0.24, 4.0, 3.69], [6.93, 0.06, 11.34], [2.64, 10.22, 2.3], [4.91, 6.61, 9.49], [10.44, 4.27, 10.92], [5.97, 11.6, 8.63], [9.53, 6.2, 0.5], [11.15, 6.42, 7.39], [6.85, 7.92, 7.33], [10.99, 9.33, 1.16], [8.36, 1.74, 3.51], [5.02, 1.76, 10.56], [6.19, 5.3, 7.52], [11.07, 1.58, 3.12], [5.87, 10.41, 6.2], [8.12, 11.24, 5.12], [9.3, 2.66, 7.54], [3.68, 4.02, 6.35], [5.9, 8.95, 0.73], [2.21, 5.19, 2.46], [8.84, 5.07, 6.16], [4.56, 8.81, 7.85], [0.03, 0.09, 1.0], [10.25, 7.08, 10.03]], "Ta": [[2.91, 6.42, 9.82], [0.74, 1.55, 1.83], [9.67, 10.97, 8.99], [3.1, 8.91, 3.59], [3.95, 3.22, 10.88], [10.11, 10.92, 0.89], [0.14, 2.4, 4.66], [11.44, 7.63, 8.8], [6.55, 10.71, 0.92], [6.57, 4.65, 1.27], [8.68, 5.84, 10.61], [5.56, 7.84, 11.08], [6.53, 10.06, 4.43], [0.8, 5.92, 3.63], [6.69, 1.01, 9.72], [7.92, 3.93, 7.51], [9.37, 0.37, 4.22], [0.59, 3.88, 10.57], [5.04, 3.28, 7.51], [10.81, 4.87, 0.92], [11.13, 2.04, 7.51], [5.23, 7.01, 7.6], [6.26, 9.75, 7.99], [3.8, 5.67, 1.52]]}}, "density": {"method": "The volume that VASP's r²SCAN+rVV10 gave after the learned potential's quench.", "known_error": "It was 4% from the measured density (root mean square) in 45 oxide glasses and dense films.", "g_per_cm3": 6.32}, "thermal_conductivity": {"method": "Calculated by the harmonic theory of Allen and Feldman, in r²SCAN+rVV10 without spin, by our plane-wave PAW DFT code. That relaxed the cell's atoms again at its volume, to 0.003 eV/Å, and found its force constants by perturbation theory, at 500 eV and Γ. They were interpolated to 4×4×4 wavevectors, with the long-ranged forces of the Born charges. A mode's diffusivity sums its couplings to the others by the heat flux, and we gave that sum's delta function a Gaussian's standard deviation of 1 meV, which is four spacings of the lower half of the modes. The modes have Bose–Einstein statistics, and the structure is frozen at every temperature. Anharmonicity, the long free paths of sound waves, any electrons' heat and a film's interfaces are left out.", "known_error": "It usually reads low, and it failed its check on films. For about 55 bulk oxide glasses at room temperature, it gave a median 0.8 of the measured value, and 0.65 to 1.1 for eight in ten. About a quarter of those were measured as diffusivities, which we multiplied by our own heat capacities. For 19 oxide and nitride films the median was 0.8 too, but that range was 0.5 to 1.6, and it predicted the changes between one laboratory's films no better than assuming none. In–Zn and In–Ga–Zn oxides read 0.45 to 0.75, and no oxide of Hf or Zr could be checked. Other temperatures are nearly unchecked, and the cold values can be much lower still, as Si₃N₄'s was at 100 K.", "at_300_k_w_per_m_k": 0.497, "along_x_y_and_z_at_300_k_w_per_m_k": [0.523, 0.469, 0.498], "by_temperature_w_per_m_k": {"100 K": 0.279, "150 K": 0.362, "200 K": 0.421, "250 K": 0.464, "300 K": 0.497, "400 K": 0.54, "500 K": 0.566, "600 K": 0.582}}, "dielectric_response": {"method": "Perturbation theory in r²SCAN+rVV10 by our DFT code, on a shifted 2×2×2 mesh, with the ions' part from the harmonic modes at Γ. One soft mode can dominate that part in a cell.", "known_error": "These weren't themselves checked against measurements. In 356 oxide cells both constants were a median 2% above those of a method in VASP, whose static constant erred by about 25% against measured oxides. That one was 1.6 to 1.8 times too high for five of nine films with much La or Zr, and only 0.4 to 0.6 of the four highest measured constants, those of Nb₂O₅, SrTa₂O₆, LaLuO₃ and a bismuth borate.", "electronic_dielectric_constant": 3.61, "static_dielectric_constant": 15.6, "mean_born_charges_e": {"Ba": 2.87, "Ge": 3.74, "O": -2.3, "Ta": 5.8}}, "run_times": ["r²SCAN+rVV10 relaxation, perturbation theory with a field and Allen–Feldman sums in our DFT code (104 atoms): 813 s on 16 vCPUs (AMD EPYC)."]}